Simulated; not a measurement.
{"formula": "Sr3InCrO6", "space_group": "R-3c", "property": "pair of antisites", "of": {"defect": "Cr and In on each other's sites", "charge": 0}, "method": {"name": "r²SCAN+U (U = 1 eV on Cr) supercell, relaxed in a fixed cell", "program": "dft", "known_error": "It wasn't checked against measurement; in our tests larger cells changed it by up to 0.52 eV, and may change it by more where the two atoms aren't neighbours or leave their sites."}, "notes": ["Two nearby atoms of unlike elements, from among Cr, In and Sr, were exchanged in an antiferromagnetic supercell of 88 atoms that repeats every 11.2 Å, and all atoms were relaxed in the fixed cell.", "Only the neutral defect was calculated, though in a crystal with a gap a charged one may cost less.", "The remaining notes are on the crystal's structure and ground state.", "In our tests on oxides, the gap in r²SCAN with a U missed measured ones by 0.5 eV on average, and was about as often too wide as too narrow.", "r²SCAN+U can choose the wrong magnetic order, or give one to a crystal that really has none."], "caution": "Some of these results are doubtful; see the notes after them.", "structure": {"cell": {"a": 9.693, "c": 11.171}, "sites": [["Sr", "18e", 0.366, 0, 0.25], ["In", "6a", 0, 0, 0.25], ["Cr", "6b", 0, 0, 0], ["O", "36f", 0.0206, 0.1728, 0.3886]], "relaxed_in": "r²SCAN+U (U = 1 eV on Cr)", "starting_structure": "a calculated one from the Materials Cloud three-dimensional crystals database, as copied in the data set Massive Atomic Diversity"}, "values": {"energy_to_exchange_two_nearby_atoms_eV": 1.51}, "ground_state": {"method": "r²SCAN+U", "program": "dft", "energy_above_hull_meV_per_atom": 0, "magnetic_order": "antiferromagnetic"}, "notes_on_the_results": {"notes": ["The cheapest pair is Cr–In (2.79 Å), whose exchange takes 1.51 eV.", "The mean distance to the atoms that were nearest to each site goes from 2.02 to 2.15 Å with In on Cr's site (6 O) and from 2.22 to 2.09 Å with Cr on In's site (6 O).", "The exchanged atoms' moments: Cr +2.5 μB, against +2.4 on its own site. Each is counted in a sphere whose size follows the atom's shortest bond, so part of a change can come from that. The crystal's gap in r²SCAN+U is 2.64 eV, and the swap leaves no level deep in it, and no free electrons or holes.", "With a U, electrons can settle in several states. Those beside the swap weren't fully searched, and no start moved an electron between atoms, so a lower state may have been missed.", "A learned potential (PET-OMat) gave DFT its first guess, and found no other low minimum by pushing the atoms around this pair, leaving aside any in which it goes back. Further pairs were relaxed only with that potential, which puts In–Sr (3.60 Å), In–Sr (3.55 Å) and Cr–Sr (3.22 Å) higher, though it can misrank them."]}, "run_times": {"this_property": ["The learned potential PET-OMat, relaxations of a supercell with an antisite pair (88 atoms, 4 defect positions): 46 s on 16 vCPUs (AMD EPYC).", "r²SCAN+U relaxation in a fixed cell, 2 runs (88 atoms, 4 k-points, spin-polarised): 56 s (5 steps) and 72 s (6 steps) on 16 vCPUs (AMD EPYC).", "r²SCAN+U single point, 3 runs (spin-polarised): from 12 s (22 atoms, 108 k-points) to 82 s (88 atoms, 3×3×3 k-mesh) on 16 vCPUs (AMD EPYC), summing to 2.2 min.", "r²SCAN+U single point (22 atoms, 16 k-points, spin-polarised): 16 s on 4 vCPUs (AMD EPYC).", "Together these used 83 vCPU-minutes.", "Its runs, timed or not, include those on the perfect crystal."]}}